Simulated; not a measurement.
{"material": "amorphous SiO₂/largely crystalline HfO₂ with an oxide layer of 50% Pr and 50% Ti, at 3.6×10¹⁴ cations/cm²", "family": "thinner and thicker dipole layers between amorphous silica and largely crystalline hafnia", "design": {"dopant": "Pr", "codopant": "Ti", "share": 50, "cations": 4}, "added_cations_1e14_per_cm2": {"Pr": 1.81, "Ti": 1.81}, "method": "Learned potentials made this structure. NEP89 quenched the two films, and PET-MAD relaxed them, and then, with every mass set to 25 u, melted the middle of the stack at 5000 K, held it at 3200 K for 4.5 ps, cooled it to 1400 K in 9 ps and then to 100 K, and relaxed it. r²SCAN in our DFT code at 500 eV (PAW, Γ point, dipole correction) then relaxed it for up to 12 steps, towards 0.12 eV/Å. Atoms tagged 0 stayed where the potentials put them, and those tagged 2 moved as one body. The undoped stacks' and crystalline oxides' values were calculated beforehand in our DFT code, with the same PAW files. A threshold shift is the vacuum step of a blank, which is the same stack with a layer of HfO₂, less this stack's. The learned potential is poor for open 4f shells, so it melted La in place of Pr, and only the DFT relaxation tells the two apart. There Pr is trivalent, with its 4f electrons held in the core, so their levels are left out of the gap. The blank's layer has as many cations as this one. What HSE06 adds to the blank is taken from a blank with eight. No cell was tested for whether bonds still join the silica to the hafnia.", "check_against_measurements": "At this dose the method failed its check. With La, Al and Y, mean shifts from the blank were 0.165 V off, where predicting no shift gives 0.166, though the three came out in the measured order. From the stack with no layer, which wasn't the check's zero, they were 0.05 V off. The measured values were interpolated or scaled from other doses, and the other elements and quantities are unchecked at this one. No measured shift was compared for Pr. Measured with Ti alone, in other stacks: about +0.25 V for 1 nm of its oxide (Maeng et al., Applied Physics Letters 96, 082905, 2010).", "limits": "There is no silicon channel, gate metal or fixed charge, and the layer was put at the interface by hand. The potentials have no explicit long-range electrostatics. PET-MAD's energies favour large dipoles more than r²SCAN's do, so it probably exaggerates differences between layers. The slab's free faces can set its gap. The melt's height is fixed by an assumed volume for each oxide, which the added thickness mostly repeats.", "note": "This is one small glass. Its step scatters from glass to glass by 0.6 to 1.2 V, depending on the layer, so only the mean of many is a prediction. A state's shares are as our DFT code divides it among the atoms, and another division would give other shares.", "caution": "Some of these results are doubtful; see the notes after them.", "zero_of_the_shifts": "The blank only adds HfO₂ to HfO₂, which should shift nothing, yet its vacuum step lies 0.21 ± 0.05 V from that of the stack with no layer, for an unknown cause. So the zero of these shifts is unsure by about that much, and those from the blank were mostly more negative than the measured ones.", "threshold_shift_of_all_cells_V": {"mean": -0.266, "standard_error": 0.067, "cells": 128, "mean_from_the_stack_with_no_layer": -0.053}, "r2SCAN": {"vacuum_step_hafnia_less_silica_eV": 0.018, "slab_gap_eV": 3.383, "highest_filled_state_shares": {"Si": 0.0, "O": 0.95, "Hf": 0.05, "Pr": 0.0, "Ti": 0.0}, "lowest_empty_state_shares": {"Si": 0.01, "O": 0.23, "Hf": 0.04, "Pr": 0.02, "Ti": 0.69}, "threshold_shift_V": -1.278, "largest_force_left_eV_per_angstrom": 0.073, "dopants": {"Pr": {"effective_coordination_number": 5.76, "oxygen_bond_angstrom": 2.467, "share_of_its_oxygens_on_Si": 0.69, "share_of_its_oxygens_on_Hf": 0.62}, "Ti": {"effective_coordination_number": 4.02, "oxygen_bond_angstrom": 1.841, "share_of_its_oxygens_on_Si": 0.56, "share_of_its_oxygens_on_Hf": 0.44}}, "Si_O_Si_bridges": 41, "oxygens_on_one_Si": 14, "O_O_bonds": 0}, "structure_from_the_learned_potentials": {"cell_angstrom": [10.5, 10.5, 28.0], "elements": "Si O Si O O O O O O Si O O O O Si Si O Si O Si O O O O Si O Si Si O O Si O O Si Si Si O O O Si O Si O O O Si Si Si Si O O O O O O O O O O O Si Si O O Si O O Si O O O O O O O Hf Hf O O Hf O O O Hf O O Hf O Hf O O Hf O Hf O O Hf Hf O O Hf O O Hf O O O O Hf Hf Hf O O O O O Hf O Hf O O O O O O O O Hf Hf O O O Hf Hf Hf O O O O O O Hf Hf O O O Pr O O Ti O O O Pr Ti", "tags": "00010100001101010001111001111001111101100101001000011001000111011110001111212111112121212121211111221211212122221112212222211211122122121222122211111111111", "positions_angstrom": [[9.522, 5.212, 6.563], [1.116, 10.161, 7.773], [8.882, 2.516, 6.556], [0.27, 1.394, 9.386], [2.77, 6.05, 5.73], [7.74, 3.477, 12.647], [8.828, 3.955, 5.779], [6.67, 3.954, 9.129], [2.35, 8.626, 5.848], [1.227, 9.735, 6.184], [0.753, 10.025, 14.44], [8.951, 5.819, 12.57], [7.623, 1.512, 6.289], [4.077, 8.385, 10.076], [9.323, 7.994, 6.502], [3.418, 4.454, 9.325], [2.025, 3.406, 5.468], [4.542, 7.228, 9.013], [2.175, 1.933, 7.518], [2.648, 9.112, 10.354], [8.722, 1.302, 10.784], [1.348, 5.421, 15.455], [9.045, 5.113, 15.271], [5.944, 7.46, 8.195], [6.15, 8.318, 6.815], [3.63, 0.174, 13.936], [8.802, 7.371, 12.027], [10.306, 8.187, 9.531], [2.632, 0.174, 9.748], [8.635, 5.38, 7.93], [1.447, 2.0, 6.061], [4.851, 8.851, 12.516], [6.129, 2.071, 11.096], [5.936, 7.922, 13.264], [9.022, 4.291, 11.957], [10.322, 6.06, 15.441], [1.71, 0.561, 5.34], [4.269, 3.104, 9.587], [5.261, 6.488, 13.658], [3.375, 7.465, 6.298], [9.518, 6.581, 5.72], [6.706, 2.134, 12.621], [7.717, 8.217, 6.395], [4.383, 5.751, 9.634], [3.365, 7.484, 7.924], [2.111, 4.739, 6.444], [10.048, 8.941, 14.299], [8.258, 4.146, 8.906], [6.875, 0.624, 7.455], [3.033, 4.495, 7.74], [9.944, 7.774, 8.008], [7.448, 0.888, 13.367], [10.403, 3.534, 12.322], [5.924, 9.937, 6.907], [8.842, 2.826, 8.154], [9.853, 9.669, 9.982], [4.935, 7.755, 5.843], [0.576, 4.932, 6.942], [10.242, 9.147, 5.814], [1.407, 8.172, 9.846], [9.206, 0.569, 9.46], [5.802, 2.641, 9.605], [5.98, 1.523, 8.447], [9.41, 7.262, 10.529], [3.436, 9.238, 13.233], [8.906, 4.362, 10.354], [7.225, 7.687, 12.257], [1.67, 0.915, 8.671], [10.326, 1.927, 6.184], [8.086, 10.448, 8.3], [1.717, 5.819, 12.806], [10.386, 1.141, 16.817], [5.503, 2.545, 13.662], [10.48, 3.956, 17.699], [1.469, 4.65, 22.655], [3.49, 2.136, 14.199], [8.474, 6.095, 21.125], [8.868, 9.581, 15.174], [4.384, 4.823, 15.542], [9.994, 7.825, 18.556], [2.781, 1.774, 16.083], [1.483, 1.357, 18.956], [6.717, 2.259, 20.649], [1.535, 5.265, 17.572], [1.462, 2.206, 22.592], [3.328, 4.098, 13.354], [3.217, 3.502, 22.231], [2.864, 3.942, 18.049], [6.719, 3.509, 22.236], [1.357, 6.554, 19.054], [4.972, 9.901, 22.652], [3.426, 1.805, 18.3], [10.216, 7.502, 20.634], [3.167, 8.267, 18.425], [1.959, 2.126, 12.858], [3.176, 6.637, 17.177], [10.063, 2.106, 18.534], [1.407, 0.064, 16.456], [6.722, 10.229, 20.838], [8.474, 9.907, 22.649], [6.677, 7.48, 18.511], [3.222, 4.973, 20.84], [0.952, 8.895, 17.642], [4.679, 4.985, 17.532], [10.218, 10.228, 20.828], [5.087, 6.112, 19.098], [3.216, 2.252, 20.644], [8.479, 0.893, 18.986], [4.972, 0.844, 21.129], [10.222, 8.756, 22.218], [1.469, 0.84, 21.117], [10.21, 2.256, 20.638], [8.483, 6.196, 19.012], [8.28, 8.625, 18.142], [5.138, 3.104, 17.935], [8.47, 2.214, 22.601], [4.972, 6.092, 21.128], [8.278, 3.321, 18.743], [3.223, 8.754, 22.222], [6.732, 7.507, 20.643], [3.225, 7.5, 20.639], [3.224, 10.225, 20.831], [4.966, 4.653, 22.66], [3.065, 10.207, 17.646], [5.063, 8.572, 18.266], [1.471, 7.459, 22.587], [5.084, 0.939, 19.018], [3.183, 5.991, 14.292], [8.495, 4.774, 17.445], [8.481, 7.463, 22.6], [6.721, 4.98, 20.846], [6.365, 8.772, 14.586], [8.47, 0.848, 21.123], [1.471, 6.087, 21.121], [6.822, 1.913, 18.154], [4.964, 2.21, 22.605], [10.434, 7.451, 14.7], [4.977, 7.46, 22.598], [8.471, 4.657, 22.656], [10.22, 4.974, 20.835], [6.656, 5.955, 17.042], [6.727, 8.757, 22.228], [10.217, 3.503, 22.227], [1.472, 9.901, 22.642], [2.213, 4.342, 10.402], [9.595, 8.665, 12.727], [0.149, 0.969, 12.155], [7.298, 3.408, 16.464], [2.388, 9.408, 11.944], [7.238, 10.349, 14.983], [6.769, 0.693, 16.452], [3.011, 8.017, 14.199], [10.13, 6.426, 17.045], [6.636, 4.663, 14.685], [1.817, 4.163, 12.214]]}, "structure_after_r2SCAN": {"cell_angstrom": [10.5, 10.5, 28.0], "elements": "Si O Si O O O O O O Si O O O O Si Si O Si O Si O O O O Si O Si Si O O Si O O Si Si Si O O O Si O Si O O O Si Si Si Si O O O O O O O O O O O Si Si O O Si O O Si O O O O O O O Hf Hf O O Hf O O O Hf O O Hf O Hf O O Hf O Hf O O Hf Hf O O Hf O O Hf O O O O Hf Hf Hf O O O O O Hf O Hf O O O O O O O O Hf Hf O O O Hf Hf Hf O O O O O O Hf Hf O O O Pr O O Ti O O O Pr Ti", "tags": "00010100001101010001111001111001111101100101001000011001000111011110001111212111112121212121211111221211212122221112212222211211122122121222122211111111111", "positions_angstrom": [[9.522, 5.212, 6.563], [1.116, 10.161, 7.773], [8.882, 2.516, 6.556], [0.284, 1.37, 9.411], [2.77, 6.05, 5.73], [7.8, 3.426, 12.527], [8.828, 3.955, 5.779], [6.67, 3.954, 9.129], [2.35, 8.626, 5.848], [1.227, 9.735, 6.184], [0.688, 10.002, 13.95], [8.656, 5.851, 12.45], [7.623, 1.512, 6.289], [4.082, 8.368, 10.093], [9.323, 7.994, 6.502], [3.427, 4.462, 9.308], [2.025, 3.406, 5.468], [4.542, 7.228, 9.013], [2.175, 1.933, 7.518], [2.661, 9.137, 10.325], [8.715, 1.352, 10.761], [1.415, 5.26, 15.06], [9.146, 5.038, 14.908], [5.944, 7.46, 8.195], [6.15, 8.318, 6.815], [3.307, 0.262, 14.074], [8.582, 7.387, 11.833], [10.308, 8.192, 9.527], [2.706, 0.168, 9.662], [8.635, 5.38, 7.93], [1.447, 2.0, 6.061], [4.826, 9.114, 12.569], [6.151, 1.999, 11.028], [5.903, 8.023, 13.085], [9.024, 4.343, 11.898], [10.433, 5.98, 15.045], [1.71, 0.561, 5.34], [4.268, 3.112, 9.598], [5.243, 6.588, 13.512], [3.375, 7.465, 6.298], [9.518, 6.581, 5.72], [6.842, 2.042, 12.495], [7.717, 8.217, 6.395], [4.398, 5.748, 9.622], [3.365, 7.484, 7.924], [2.111, 4.739, 6.444], [10.046, 8.862, 14.04], [8.258, 4.146, 8.906], [6.875, 0.624, 7.455], [3.033, 4.495, 7.74], [9.944, 7.774, 8.008], [7.662, 0.844, 13.225], [10.433, 3.709, 12.329], [5.924, 9.937, 6.907], [8.842, 2.826, 8.154], [9.821, 9.654, 9.993], [4.935, 7.755, 5.843], [0.576, 4.932, 6.942], [10.242, 9.147, 5.814], [1.409, 8.196, 9.838], [9.201, 0.558, 9.484], [5.798, 2.64, 9.587], [5.98, 1.523, 8.447], [9.382, 7.216, 10.44], [3.354, 9.376, 13.226], [8.976, 4.368, 10.303], [6.993, 7.728, 11.874], [1.67, 0.915, 8.671], [10.326, 1.927, 6.184], [8.086, 10.448, 8.3], [1.877, 6.0, 12.638], [10.781, 1.137, 16.289], [5.63, 2.447, 13.524], [10.652, 3.897, 17.241], [1.673, 4.662, 22.187], [3.646, 2.437, 14.101], [8.678, 6.107, 20.657], [9.034, 9.455, 15.133], [4.476, 4.467, 15.203], [10.214, 7.857, 18.066], [3.04, 1.928, 15.945], [1.671, 1.331, 18.565], [6.921, 2.271, 20.181], [1.683, 5.196, 17.156], [1.667, 2.218, 22.124], [3.517, 4.264, 13.025], [3.422, 3.514, 21.764], [3.039, 3.968, 17.736], [6.923, 3.521, 21.768], [1.634, 6.598, 18.547], [5.176, 9.913, 22.184], [3.6, 1.847, 17.994], [10.42, 7.514, 20.166], [3.417, 8.164, 17.884], [2.024, 2.347, 12.855], [3.342, 6.505, 16.475], [10.3, 2.027, 18.033], [1.796, 0.02, 15.898], [6.926, 10.241, 20.37], [8.679, 9.919, 22.182], [6.874, 7.489, 18.038], [3.426, 4.985, 20.372], [1.114, 8.836, 17.018], [4.87, 4.919, 17.167], [10.423, 10.24, 20.36], [5.134, 6.235, 18.616], [3.421, 2.264, 20.176], [8.701, 0.873, 18.505], [5.176, 0.856, 20.662], [10.426, 8.768, 21.75], [1.674, 0.852, 20.649], [10.415, 2.268, 20.17], [8.644, 6.193, 18.55], [8.471, 8.625, 17.741], [5.335, 3.182, 17.867], [8.674, 2.226, 22.133], [5.176, 6.104, 20.66], [8.525, 3.304, 18.372], [3.428, 8.766, 21.754], [6.936, 7.519, 20.175], [3.43, 7.512, 20.171], [3.428, 10.237, 20.363], [5.17, 4.665, 22.192], [3.228, 10.11, 17.277], [5.278, 8.525, 17.562], [1.676, 7.471, 22.119], [5.274, 0.89, 18.571], [3.29, 6.079, 14.19], [8.66, 4.731, 17.075], [8.686, 7.475, 22.132], [6.925, 4.992, 20.378], [6.581, 8.7, 14.38], [8.674, 0.86, 20.655], [1.675, 6.099, 20.653], [6.998, 1.947, 17.847], [5.169, 2.222, 22.137], [10.57, 7.371, 14.294], [5.181, 7.472, 22.13], [8.675, 4.669, 22.188], [10.425, 4.986, 20.368], [6.782, 5.927, 16.601], [6.931, 8.769, 21.76], [10.422, 3.515, 21.76], [1.677, 9.913, 22.174], [2.159, 4.385, 10.292], [9.289, 8.639, 12.606], [0.167, 1.16, 12.227], [7.348, 3.397, 16.167], [2.393, 9.515, 11.882], [7.446, 10.274, 14.818], [6.891, 0.674, 16.181], [2.994, 8.119, 14.163], [10.281, 6.377, 16.636], [6.721, 4.691, 14.373], [1.882, 4.315, 12.122]]}, "notes_on_the_results": {"known_limit": "Where our DFT code holds a lanthanide's 4f shell in the core, it uses pslibrary's PAW files with an added f projector. That projector was set by agreement with VASP, so a repeat in VASP isn't wholly independent. "}, "run_times": ["melt and quench of 2 cells with the learned potential PET-MAD, 64 runs (155 atoms): 2,982 to 7,378 s each on 4 vCPUs (AMD EPYC, Intel Xeon).", "r²SCAN relaxation in our DFT code, 128 runs (155 atoms): 131 to 1,157 s each on 16 vCPUs (AMD EPYC, Intel Xeon).", "HSE06 single point in our DFT code, 4 runs (155 atoms): 582 to 663 s each on 16 vCPUs (AMD EPYC)."]}